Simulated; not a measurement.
{"formula": "YVO4", "space_group": "I4_1/amd", "property": "a first look at the phonon spectrum and its stability", "method": {"name": "harmonic phonons in a learned potential, starting from the crystal as relaxed in r²SCAN", "program": "the learned potential PET-OMat", "settings": {"potential": "PET-OMat"}, "run_in": "PET-OMat", "by_quantity": ["standard entropy: PET-OMat, harmonic, on a structure that the potential relaxed and DFT didn't, at 298 K", "heat capacity: PET-OMat, harmonic, at constant volume, on a structure that the potential relaxed and DFT didn't, at 298 K", "highest phonon at Γ without LO–TO splitting: PET-OMat, harmonic, on a structure that the potential relaxed and DFT didn't"], "in_general": "The potential, and not DFT, relaxes the crystal. Force constants come from moving each atom in a supercell. A potential has no electric fields or spins, so the LO–TO splitting is missing. In PET-MAD, 14 of 217 non-magnetic crystals known at room temperature have imaginary modes, and nine in ten of the stable ones' entropies lie within 8% of measured ones (CRC Handbook; Robie and Hemingway, 1995). The potential gives the forces, and no DFT is run. Our own scripts relax the crystal, and find the force constants and frequencies at the calculated wavevectors. phonopy interpolates, and the scripts sum over its modes."}, "notes": ["Dispersion: every mode's frequency in cm⁻¹ along three lines from Γ, in the reciprocal axes of the conventional cell, up to the wave that doubles the primitive cell. A point with * is interpolated."], "caution": "Some of these results are doubtful; see the notes after them.", "values": {"has_no_imaginary_phonon_by_a_learned_potential": true, "lowest_optical_phonon_at_Γ_(negative_if_imaginary)_by_a_learned_potential_in_cm⁻¹": 113, "highest_phonon_at_Γ_without_the_LO_shift_by_a_learned_potential_in_cm⁻¹": 866, "lowest_phonon_among_the_waves_that_double_the_cell_(negative_if_imaginary)_by_a_learned_potential_in_cm⁻¹": 63, "most_imaginary_phonon_(negative_or_0_if_there_is_none)_by_a_learned_potential_in_cm⁻¹": 0, "top_of_the_phonon_spectrum_by_a_learned_potential_in_cm⁻¹": 934, "mean_phonon_frequency_by_a_learned_potential_in_cm⁻¹": 371, "ratio_of_the_lowest_phonon_gap's_upper_edge_to_its_lower_(1_if_there_is_no_gap)_by_a_learned_potential": 1.55, "zero-point_energy_by_a_learned_potential_in_meV_per_atom": 69.0, "vibrational_entropy_at_298_K_by_a_learned_potential_in_J/(K·mol_of_atoms)": 20.3, "harmonic_heat_capacity_at_298_K_by_a_learned_potential_in_J/(K·mol_of_atoms)": 18.8}, "structure": {"origin_choice": 2, "cell": {"a": 7.129, "c": 6.284}, "sites": [["Y", "4a", 0, 0.75, 0.125], ["V", "4b", 0, 0.25, 0.375], ["O", "16h", 0, 0.066, 0.2014]], "relaxed_in": "r²SCAN", "starting_structure": "a measured one from the Crystallography Open Database"}, "notes_on_the_results": {"notes": ["Harmonic phonons in the learned potential PET-OMat, which learned PBE, from moving each atom in a supercell at least 12 Å across. The potential itself relaxed the crystal, to 13.75 Å³ per atom, and every value here is for that structure, which DFT didn't relax. The potential has no electric fields, so a polar insulator's LO–TO splitting is missing, and the top of its spectrum may be too low. PET-OMat learned the oxides and fluorides of V with a Hubbard U.", "Stability: no mode is imaginary at the wavevectors that were calculated. Between them the interpolation dips to 44i cm⁻¹ in a few modes, which is probably its own error.", "At Γ the optical modes are at 113, 132 (×2), 147, 157 (×2), 175, 187 (×2), 210, 235 (×2), 242 (×2), 248, 249, 292 (×2), 334, 356, 370 (×2), 419, 432, 457, 764 (×2), 802, 811, 818 (×2), 855 and 866 cm⁻¹. The whole spectrum's top is 934 cm⁻¹.", "On the zone's boundary, where a wave doubles the cell, the lowest mode at each point is 63 cm⁻¹ at q = (0, 0, 1), 84 cm⁻¹ at q = (1/2, 0, 1/2) and 90 cm⁻¹ at q = (1/2, 1/2, 0). The softest has 48% of its kinetic energy on Y, 26% on O and 26% on V, and moves the atoms mostly perpendicular to c. Here q is in the reciprocal axes of the conventional cell.", "Branches, with each element's share of their kinetic energy: 28 from 0 to 488 cm⁻¹ (64% O, 21% Y, 15% V); 8 from 758 to 934 cm⁻¹ (77% O, 23% V). The gap between them is 270 cm⁻¹ wide, and the frequency of its upper edge is 1.55 times that of its lower edge.", "The mean frequency is 371 cm⁻¹. By element it is 168 for Y, 410 for V and 412 for O. At 298 K the root-mean-square displacement along one axis, averaged over all directions, is 0.104 Å for Y, 0.104 Å for V and 0.123 Å for O. No displacement here counts as a value, and each may be far off, since they rest on the longest waves, which the interpolation makes too soft.", "The zero-point energy is 69.0 meV per atom, and the vibrational free energy, with it, is 40 meV per atom at 298 K, −48 at 600 K and −221 at 1000 K. At 298 K the entropy is 20.3 and the heat capacity at constant volume 18.8 J/(K·mol of atoms), which is 75% of 3R. These leave out anharmonicity, thermal expansion and any part of the electrons or spins.", "Along (ζ, 0, 0), ζ = 0: 0 (×3), 113, 132 (×2), 147, 157 (×2), 175, 187 (×2), 210, 235 (×2), 242 (×2), 248, 249, 292 (×2), 334, 356, 370 (×2), 419, 432, 457, 764 (×2), 802, 811, 818 (×2), 855, 866; ζ = 1/2*: 31i, 51, 123, 131, 145, 148, 150, 167, 174, 177, 179, 202, 205, 226, 242, 242, 244, 251, 262, 283, 308, 321, 324, 364, 384, 416, 427, 458, 768, 791, 806, 829 (×2), 848, 873, 879; ζ = 1: 63 (×2), 117 (×2), 139 (×2), 166 (×2), 185 (×2), 189 (×2), 229 (×2), 245 (×2), 248 (×2), 273 (×2), 278 (×2), 358 (×2), 388 (×2), 456 (×2), 758 (×2), 828 (×2), 854 (×2), 880 (×2).", "Along (ζ, ζ, 0), ζ = 0: as above; ζ = 1/4*: 38i, 79, 93, 120, 136, 141, 159, 163, 167, 173, 190, 196, 213, 224, 234, 235, 247, 260, 263, 288, 298, 319, 348, 357, 376, 424, 426, 456, 767, 799, 809, 812, 823, 828, 869, 879; ζ = 1/2: 90 (×2), 134 (×2), 159 (×2), 165 (×2), 167 (×2), 196 (×2), 212 (×2), 236 (×2), 242 (×2), 287 (×2), 321 (×2), 322 (×2), 406 (×2), 441 (×2), 785 (×2), 816 (×2), 849 (×2), 886 (×2).", "Along (0, 0, ζ), ζ = 0: as above; ζ = 1/2*: 79 (×2), 90 (×2), 129, 135 (×2), 143, 195, 203, 205, 206 (×2), 239 (×2), 259, 259, 274 (×2), 302 (×2), 307, 338 (×2), 360, 396, 431, 488, 768 (×2), 794, 806 (×2), 846, 849, 930; ζ = 1: 63 (×2), 117 (×2), 139 (×2), 166 (×2), 185 (×2), 189 (×2), 229 (×2), 245 (×2), 248 (×2), 273 (×2), 278 (×2), 358 (×2), 388 (×2), 456 (×2), 758 (×2), 828 (×2), 854 (×2), 880 (×2)."], "on_the_method": {"caveats": ["Stability: no mode is imaginary at the wavevectors that were calculated. Between them the interpolation dips to 44i cm⁻¹ in a few modes, which is probably its own error."]}}, "run_times": {"this_calculation": ["The learned potential PET-OMat, relaxation, and finite-displacement phonons in a supercell (96 atoms, 72 displacements): 24 s on 4 vCPUs (AMD EPYC).", "phonopy, phonon spectrum and thermal properties from given force constants (12 atoms): 2 s on 4 vCPUs (AMD EPYC).", "phonopy, phonon dispersion from given force constants (12 atoms): 2 s on 4 vCPUs (AMD EPYC).", "Together these used 1.9 vCPU-minutes."]}}